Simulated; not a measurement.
{"formula": "Ba5(BO3)3F", "space_group": "Pnma", "property": "a calculation that gave no result", "of": "a U for most anions' p and metals' d shells, and the gap", "method": {"name": "ACBN0, starting from the crystal as relaxed in r²SCAN", "program": "Octopus 16.4", "in_general": "ACBN0 gives most anions' p shells and most metals' filled or filling d shells a U, from their Hartree–Fock energy, self-consistently in PBEsol without spin–orbit coupling. Its orbitals aren't orthogonalised, which can change gaps by 1 eV. A magnet starts from its ground state's order, and its orbitals' states aren't searched. On 67 crystals, four magnetic, our tests missed measured gaps by 0.5 eV on average, and by up to 2.4. Our own scripts read the gaps from them."}, "notes": ["Its times may leave out other runs that it had begun."], "structure": {"cell": {"a": 7.634, "b": 14.835, "c": 10.304}, "sites": [["Ba", "4c", 0.2125, 0.25, 0.021], ["Ba", "8d", 0.0258, 0.6103, 0.2525], ["Ba", "8d", 0.2463, 0.1194, 0.3739], ["B", "4c", 0.2212, 0.25, 0.6145], ["B", "8d", 0.1986, 0.0403, 0.0602], ["O", "4c", 0.067, 0.25, 0.5452], ["O", "4c", 0.2194, 0.25, 0.7493], ["O", "4c", 0.3801, 0.25, 0.5507], ["O", "8d", 0.0919, 0.0892, 0.1429], ["O", "8d", 0.2211, 0.0374, 0.6048], ["O", "8d", 0.2252, 0.0681, 0.9332], ["F", "4c", 0.3958, 0.25, 0.2356]], "relaxed_in": "r²SCAN", "starting_structure": "a measured one from the Crystallography Open Database"}, "notes_on_the_results": {"notes": ["The calculation was stopped at our limit on time or memory, which doesn't show that ACBN0 fails here."]}, "run_times": {"this_calculation": ["Octopus, PBEsol ACBN0 self-consistent DFT+U ground state, unfinished (72 atoms, 2×2×2 k-mesh, 46×62×88 real-space grid): 5.8 h on 60 vCPUs (Intel Xeon)."]}}